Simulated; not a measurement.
{"formula": "Rb3SrCa2Cl9", "space_group": "P-3m1", "property": "spin–orbit splittings at the band edges", "method": {"name": "r²SCAN with spin–orbit coupling", "program": "dft", "known_error": "In our tests on 11 semiconductors with no atom heavier than tellurium, r²SCAN's split-off energies were typically 5% under the measured ones (in Carrier and Wei, arXiv:cond-mat/0403409), while its gaps are usually too narrow, and its spin splittings have had only one test against measurement (Sakano et al., arXiv:1205.3005)."}, "notes": ["The bands, and so the gap, were made self-consistent with spin–orbit coupling, with no atom moved.", "The crystal has an inversion, which with time reversal keeps every level twofold, so no band's spins are split.", "The remaining notes are on the crystal's structure and ground state.", "The gap of a halide in r²SCAN+rVV10 is typically 25 to 35% too narrow, by our tests."], "values": {"r²SCAN_gap_without_the_coupling_eV": 5.64, "r²SCAN_gap_with_the_coupling_eV": 5.62, "valence_top_at": "A", "conduction_bottom_at": "Γ", "valence_spin_splitting_meV": 0, "valence_spin_splitting_coefficient_α_eV_Å": 0, "conduction_spin_splitting_meV": 0, "conduction_spin_splitting_coefficient_α_eV_Å": 0}, "structure": {"cell": {"a": 7.641, "c": 9.459}, "sites": [["Rb", "1a", 0, 0, 0], ["Rb", "2d", "1/3", "2/3", 0.3151], ["Sr", "1b", 0, 0, 0.5], ["Ca", "2d", "1/3", "2/3", 0.8388], ["Cl", "3e", 0.5, 0, 0], ["Cl", "6i", 0.1692, 0.8308, 0.6769]], "relaxed_in": "r²SCAN+rVV10", "starting_structure": "a calculated one from the Alexandria database"}, "ground_state": {"method": "r²SCAN+rVV10", "program": "dft", "energy_above_hull_meV_per_atom": 48, "magnetic_order": "none"}, "notes_on_the_results": {"notes": ["Without the coupling, the valence edge at A has three levels within 6.2 meV. With it, the second pair of levels there lies 5.2 meV lower than the first, and the third 65 meV lower. The closest fit to one threefold level has a split-off energy of 62 meV. That doesn't count as a value, since without the coupling another level lies only 299 meV beyond them, and may be among those pairs.", "Without the coupling, the conduction edge isn't a threefold level that lies clear of the other bands, so it gets no split-off energy."]}, "run_times": {"this_property": ["r²SCAN single point, 2 runs (15 atoms): 14 s (18 k-points) and 30 s (100 k-points) on 4 vCPUs (Intel Xeon).", "r²SCAN single point with band energies, 2 runs (15 atoms, 18 k-points): 18 s (bands at 6 k-points) and 43 s (bands at 24 k-points) on 4 vCPUs (Intel Xeon).", "r²SCAN+SOC single point with band energies (15 atoms, 18 k-points, with a search for the band edges over many further k-points): 11 s on 16 vCPUs (Intel Xeon).", "Together these used 9.9 vCPU-minutes."]}}